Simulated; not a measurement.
{"title": "Electromigration: the electrons' wind on Si as it jumps into a vacancy of HfSi2", "method": "Plane-wave PAW DFT, at 570 eV with a Fermi–Dirac smearing of 0.1 eV and no spin–orbit coupling, in a cell of 120 sites at the cold lattice. r²SCAN relaxed this named jump's ends, from shaken starts, and its path, by a nudged elastic band of five images that also tried three routes to the side, and searched its start and top for lower electronic states. Other routes through the crystal weren't searched here. On a spline through that band, and with no further relaxation, 9 images (half of them by symmetry) gave self-consistent Hamiltonians on 4×4×4 k-points, which the program projected on s, p and d orbitals on 2×2×2. The highest energy is that of a parabola through the top three. The wind is from our own script, and not from that program. It sets each Hamiltonian into the infinite crystal, solves for the scattered waves at the Fermi level (broadened by 0.06 eV) to all orders, fills them as a current would with one relaxation time for all, and sums their work on the atom and its yielding neighbours. Between images it interpolates the Hamiltonians by a cubic, and takes more points of that wherever the force peaks. PBEsol, RPBE and LAK take the same path, scaled to each one's own volume of the crystal, and start from the same spin state. This is a jump in the bulk, whereas atoms in a thin line mostly move along its boundaries and faces. LAK's energies aren't given.", "our tests": "From cells of 64 sites to ones of 108 or 125, r²SCAN's K changed by 1 to 11% for the own atoms of Al, Cu and Mo, by 9 µΩ·cm (over half of a value near zero) for Rh's, and by 40% for Ni in NiAl. From about 100 sites to twice as many, it changed by 7% for that jump and by 4% for one of Al in CuAl2. Twice as many images changed it by 2% or less for Mn in Cu and Nb in Al3Nb, by 3 and 12 µΩ·cm (17% and nearly all, of values near zero) for Ir in IrAl and Rh in RhSi, and by 6 to 48% for Co in Cu, Rh, Ir, W and Co2Si, whose electronic state seems to switch on the way. A band of 11 images changed it by at most 5% in five crooked jumps, and twice the broadening raised Mo's by 11%. On unrelaxed jumps in PBEsol, a rough second route through the program's own linear response gave the force at the top within about 15% in Cu and Al and 35% in Mo. The single relaxation time is untested, and matters most where electrons and holes nearly cancel.", "lab check": "This method missed its lab check. Against 14 firmly measured effective charges times resistivities, nearly all in noble or simple metals, the main method had the wrong sign in 1 (sodium, whose cold cell distorted), and erred by a factor of 1.7 on average, with a wrong sign counted as tenfold. Against 14 less certain ones it had the wrong sign in 4, and the factor was 3.3. In transition metals its sign was wrong in 3 of 4. Most measurements include the direct force, and laboratories differ severalfold. We found none for Ru, Mo, Rh, Ir, W or a compound.", "host": {"formula": "HfSi2", "structure": "C49", "space group": "Cmcm (63)", "a, b and c in r²SCAN, Å": [3.657, 14.595, 3.641]}, "jump": {"sites": "from the Si site 4c (number 1) to another", "length, Å": 2.58, "in units of a, b and c": [-0.5, 0.0, -0.5], "its path, in r²SCAN": "With its copies this jump leads only within layers. By itself it then carries matter only that way, so K along the jump needn't be that of the drift."}, "result": {"about": "K is the current's work over the whole jump, divided by the jump's length, the charge e and the current density. It's negative where the atom is pushed along the electrons' flow, towards the anode, and K over the metal's resistivity is the wind's part of this jump's effective charge Z*. The field's direct force isn't in it. An element's measured Z* combines all the jumps that carry it through the crystal, and a solute's also has the flow of vacancies around it.", "the wind's coefficient K, in µΩ·cm, for a current along the jump": {"r²SCAN": -147, "PBEsol": -141, "RPBE": -151, "LAK": -142}, "K with the Fermi level 0.05 eV lower and higher, in r²SCAN": [-174, -130], "direction": "As calculated, with the current along the jump, the wind pushes it along the electrons' flow in each method, and their range is 7% of their mean. K's real sign may be the opposite, since this method often had the wrong sign against the few, uncertain measurements in transition metals.", "K for other currents, over the jump's length in their direction, in r²SCAN": {"along a": -147, "along c": -148}, "the size of its mean force at 10 MA/cm², in r²SCAN, eV/µm": 0.15, "the highest energy over the start, with no current, eV": {"r²SCAN": 0.82, "PBEsol": 0.68, "RPBE": 0.7}, "rates": {"about": "The common logarithm of (kT/h) exp(−E/kT), per second, for this jump once the vacancy is there, with the highest energy as E. The prefactor is assumed, so it may be a power of ten or two off. In our tests, larger cells changed such barriers by up to 7%, or by up to about 2.5 powers of ten at 105 °C.", "105 °C": {"r²SCAN": 2.0, "PBEsol": 3.8, "RPBE": 3.6}, "400 °C": {"r²SCAN": 7.0, "PBEsol": 8.1, "RPBE": 7.9}}}, "along the path, in r²SCAN": {"the atom's progress along the jump at each image, Å": [0.04, 0.34, 0.65, 0.97, 1.29, 1.61, 1.93, 2.24, 2.55], "energy at each image, eV": [0.0, 0.16, 0.47, 0.73, 0.82, 0.73, 0.47, 0.16, 0.0], "K in each stretch between images, µΩ·cm": [-171, -161, -141, -135, -135, -140, -161, -170], "its nearest atoms in r²SCAN, Å": {"at the start": ["1 Si at 2.56", "1 Si at 2.57", "1 Si at 2.58", "1 Hf at 2.77", "1 Hf at 2.79", "1 Hf at 2.81", "1 Hf at 2.82"], "at the top": ["2 Hf at 2.58", "4 Si at 2.84", "2 Si at 3.05"]}, "the whole defect's resistivity, µΩ·cm per at.%": {"by our script, with Ziman's formula, along the jump": {"at the start": 33.2, "at the middle image": 24.1}, "at the start, as a mean over directions": {"by that formula": 53.6, "by the program's own solver, in r²SCAN": 43.1}}}, "series": ["The electrons' wind on the host atoms in conductors for wiring"], "structures, in r²SCAN": {"crystal": {"primitive vectors, Å": [[0.0, 0.0, -3.6406], [-3.6569, 0.0, 0.0], [-1.8285, 7.2977, 0.0]], "atoms, Å": ["Hf -3.6569 1.5438 -2.7304", "Hf -1.8285 5.7539 -0.9101", "Si -1.8285 3.645 -2.7304", "Si -3.6569 3.6527 -0.9101", "Si -1.8285 0.7756 -0.9101", "Si -3.6569 6.5221 -2.7304"], "supercell, in primitive vectors": [[2, -3, 1], [-2, -3, 1], [-2, -2, -1]]}, "the jump's two sites, Å": [[-1.8285, 3.645, -2.7304], [-3.6569, 3.6527, -4.5507]], "the atom and its nearest at the start, from its first site": ["Si -0.019 0.006 -0.031", "Si 1.811 0.008 -1.821", "Si 1.798 0.012 1.787", "Si -1.83 0.023 1.801", "Hf 0.058 2.123 -1.821", "Hf -1.827 -2.11 0.058", "Hf 1.841 -2.104 0.001", "Hf 0.006 2.12 1.831", "Si -0.048 -2.751 -1.821", "Si -1.829 2.78 -0.025", "Si 1.84 2.87 0.007", "Si 0.008 -2.864 1.828", "Si -0.018 0.005 -3.612", "Si -3.637 0.005 -0.03", "Si 0.004 0.007 3.644", "Si 3.666 -0.001 0.006", "Si -0.006 -4.372 -0.023", "Hf 1.841 -2.105 -3.644"], "the atom and its nearest at the top, from its first site": ["Si -0.914 0.004 -0.91", "Hf 0.045 2.196 -1.875", "Hf -1.874 -2.188 0.055", "Si 1.792 0.02 -1.775", "Si -3.62 -0.012 -0.045", "Si -0.028 0.009 -3.613", "Si -1.801 -0.001 1.793", "Si -0.028 -2.771 -1.801", "Si -1.8 2.778 -0.019", "Hf -1.827 -2.112 -3.664", "Hf -0.002 2.12 1.844", "Hf -3.686 2.118 -1.819", "Hf 1.858 -2.11 -0.002", "Si -3.645 0 -3.621", "Si 1.816 0.008 1.801", "Si -3.639 -2.804 -1.824", "Si 1.81 2.812 0.004", "Si 0.012 -2.821 1.815", "Si -1.841 2.828 -3.635", "Hf 1.83 -2.106 -3.638", "Hf -3.658 2.113 1.818"]}, "run_times": ["r²SCAN relaxation of the perfect crystal (6 atoms): 64 s on 8 vCPUs (AMD EPYC).", "r²SCAN relaxations and nudged elastic band in the DFT code, in which at least one calculation stopped for want of memory (119 atoms): 3,797 s on 16 vCPUs (Intel Xeon).", "r²SCAN relaxations and nudged elastic band in the DFT code (119 atoms): 163 s on one H100.", "r²SCAN single points along a jump, with their models in local orbitals, in the DFT code (119 atoms): 4,913 s on 32 vCPUs (AMD EPYC 9755).", "PBEsol stresses of the perfect crystal, for its volume, in the DFT code (6 atoms): 99 s on 8 vCPUs (AMD EPYC).", "PBEsol single points along a jump, with their models in local orbitals, in the DFT code (119 atoms): 5,087 s on 32 vCPUs (Intel Xeon).", "RPBE stresses of the perfect crystal, for its volume, in the DFT code (6 atoms): 98 s on 8 vCPUs (AMD EPYC).", "RPBE single points along a jump, with their models in local orbitals, in the DFT code (119 atoms): 1,590 s on 32 vCPUs (AMD EPYC).", "LAK stresses of the perfect crystal, for its volume, in the DFT code (6 atoms): 75 s on 8 vCPUs (AMD EPYC).", "LAK single points along a jump, with their models in local orbitals, in the DFT code (119 atoms): 2,105 s on 32 vCPUs (AMD EPYC).", "r²SCAN residual resistivity in the DFT code (119 atoms): 1,040 s on 16 vCPUs (Intel Xeon 6975P-C)."]}